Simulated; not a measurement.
{"material": "amorphous Si₄₀Al₃₃B₂₇ oxide", "family": "silicate glasses and oxynitrides", "design": {"base": "B", "second": "Si", "second_percent": 40, "third": "Al", "third_percent": 33, "fourth": null, "fourth_percent": 0, "nitrogen": 0}, "nominal_atomic_percent": {"Al": 12.22, "B": 10.0, "O": 62.96, "Si": 14.81}, "method": "The learned potential PET-MAD-S 1.6 cooled 6 melts of about 99 atoms (starting temperature 4100 to 4500 K) at 110 to 120 K/ps, with its pressure corrected to DFT's, to 45% of their starting temperature, and then to 300 K in a few ps. r²SCAN+rVV10 then relaxed each glass's atoms and volume at 0 K. Springs kept the hot anions from pairing. So fast a quench leaves more disorder than a real glass has, and the composition may really crystallise or unmix. VASP then calculated the cells in r²SCAN+rVV10 at one k-point, without spin. A cell counts as relaxed if no force is over 0.15 eV/Å. A learned potential proposes how the ions follow a strain or a field, and directions in which it slides are pinned. That can leave one cell's modulus a fifth too high. The moduli are Voigt's averages, an upper bound. Neighbours are counted within 1.32 times the cation's usual distance to its three nearest anions, and their means are over the cations. The mean bond length averages each kind of bond's median. The formation energy is from the elements' crystals and molecules, whose runs had their own cutoff and k-meshes, with no correction. The electrons' responses are plain r²SCAN's. The spectrum is of independent electrons on a finer mesh, with the empty bands raised by HSE06's shift. Tauc's line is fitted where α is 30,000 to 200,000 per cm, and no gap is given where it ends well below the cells' lowest transitions. The index is at 633 nm, from ε∞ in a finite field, with that spectrum's dispersion.", "check_against_measurements": {"summary": "Against measurements on dense films and bulk glasses of oxides and oxynitrides, this method's mean error, and its root-mean-square error in a change, were: density 1% low and 5% (45 cases); Young's modulus 18% low and 21% (29 cases); index 1% high and 3% (34 cases); dielectric constant κ 3% low and 37% (76 cases); Tauc gap 13% low and 23% (31 cases, and 1 with no value). Over amorphous materials of all sorts, they were 1% high and 2% for 50 bond lengths, and 1% high and 13% for 53 coordination numbers. No formation energy or thermal conductivity was compared.", "properties": {"density": {"bar": "met", "least_change_taken_as_resolved": "12%"}, "Young's modulus": {"bar": "missed, with an error in a change of 21% (23% among films), against a bar of 11% and 64% for predicting no change", "least_change_taken_as_resolved": "26%"}, "refractive index": {"bar": "missed, with an error in a change of 4.1% among films, against a bar of 3.5% and 19% for predicting no change", "least_change_taken_as_resolved": "7%"}, "dielectric constant κ": {"bar": "missed, with an error in a change of 37% (45% among films), against a bar of 15% and 90% for predicting no change", "least_change_taken_as_resolved": "57%"}, "Tauc gap": {"bar": "missed, with an error in a change of 23%, against a bar of 9% and 39% for predicting no change", "least_change_taken_as_resolved": "26%"}, "mean bond length": {"bar": "missed, with an error in a change of 2.7% among films, against a bar of 2% and 22% for predicting no change", "least_change_taken_as_resolved": "4%"}, "mean coordination number": {"bar": "missed, with an error in a change of 13% (15% among films), against a bar of 10% and 69% for predicting no change", "least_change_taken_as_resolved": "17%"}}}, "density_g_per_cm3": {"mean": 2.404, "standard_error": 0.042, "cells": 6}, "youngs_modulus_gpa": {"mean": 71.849, "standard_error": 3.728, "cells": 6}, "refractive_index": {"mean": 1.534, "standard_error": 0.012, "cells": 4}, "static_dielectric_constant": {"mean": 4.87, "standard_error": 0.107, "cells": 4}, "tauc_gap_ev": {"mean": 6.766, "standard_error": 0.105, "cells": 4}, "mean_coordination": {"mean": 3.818, "standard_error": 0.021, "cells": 6}, "mean_bond_length_angstrom": {"mean": 1.626, "standard_error": 0.003, "cells": 6}, "formation_energy_ev_per_atom": {"mean": -2.895, "standard_error": 0.003, "cells": 6}, "reuss_lower_bound_on_youngs_modulus_gpa": 64.862, "neighbours": {"Al": {"O": {"number": 4.264, "median_distance_angstrom": 1.788}}, "B": {"O": {"number": 3.017, "median_distance_angstrom": 1.364}}, "O": {"Al": {"number": 0.821, "median_distance_angstrom": 1.788}, "B": {"number": 0.484, "median_distance_angstrom": 1.364}, "Si": {"number": 0.941, "median_distance_angstrom": 1.62}}, "Si": {"O": {"number": 4.0, "median_distance_angstrom": 1.62}}}, "spectrum": {"note": "Near and below the gap it includes the defect states that so fast a quench leaves.", "photon_energy_ev": [5.8, 6.3, 6.8, 7.3, 7.8, 8.3, 8.8, 9.3, 9.8], "epsilon_2": [0.0, 0.008, 0.034, 0.1, 0.177, 0.323, 0.539, 0.912, 1.229]}, "notes_on_the_results": {"remarks": ["HSE06's highest filled and lowest empty levels at Γ, which may be a defect's, lie 6.29, 5.63, 6.04, 6.14 eV apart in the cells. It puts the six levels on each side of the gap 1.15 eV further apart, on average, than r²SCAN does.", "Tauc's line is fitted to the cells' mean r²SCAN spectrum of independent electrons, raised by that much, where α is 30,000 to 200,000 cm⁻¹. α first reaches 10,000 cm⁻¹ at 6.95 eV and 100,000 cm⁻¹ at 8.50 eV.", "The cells' own indices are 1.512, 1.566, 1.524, 1.536, and those cells' mean density is 2.411 g/cm³."]}, "run_times": ["melt and quench on the learned potential PET-MAD-S 1.6 (with VASP's single points, to correct its pressure), 6 runs (97 to 100 atoms): 5,468 to 7,754 s each on 4 vCPUs (AMD EPYC).", "r²SCAN+rVV10 relaxation in VASP, 6 runs (97 to 100 atoms): 265 to 537 s each on 16 vCPUs (AMD EPYC, Intel Xeon).", "r²SCAN response to a field in VASP, 4 runs (97 to 100 atoms): 791 to 2,331 s each on 16 vCPUs (AMD EPYC, Intel Xeon).", "r²SCAN response to a field in VASP (again, by damped steps, as the Born charges had missed their sum rule), 2 runs (97 to 100 atoms): 1,678 to 1,699 s each on 16 vCPUs (AMD EPYC).", "r²SCAN+rVV10 force constants in VASP, 4 runs (97 to 100 atoms): 537 to 809 s each on 16 vCPUs (AMD EPYC, Intel Xeon).", "r²SCAN+rVV10 elastic constants in VASP, 6 runs (97 to 100 atoms): 559 to 1,005 s each on 16 vCPUs (AMD EPYC, Intel Xeon).", "HSE06 levels in VASP, 4 runs (97 to 100 atoms): 124 to 164 s each on 16 vCPUs (AMD EPYC, Intel Xeon).", "r²SCAN optical spectrum in VASP, 4 runs (97 to 100 atoms): 280 to 561 s each on 16 vCPUs (AMD EPYC, Intel Xeon)."]}